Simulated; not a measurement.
{"title": "Diffusion of K through hexagonal VN, by V vacancies", "series": ["Guests in hexagonal VN, on the V site", "K in conducting nitrides, on a metal's site"], "method": "Plane-wave PAW DFT in our DFT code, in a neutral periodic cell of the ideal crystal, of fixed size, at 0 K, with no zero-point energy or spin–orbit coupling. The learned potential PET-OMat-S 1.0 proposed starting structures, and gives none of the values. r²SCAN relaxed them with quicker settings: a 2×2×2 k-mesh, a smearing of 0.2 eV, coarser grids, larger cores for a host's late metals, and plane waves that fade out around 390 eV. r²SCAN's energies are single points at those structures, on a 6×6×6 mesh (interpolated from a coarser one) with that cutoff at 510 eV and a search for lower electronic and magnetic states, and are extrapolated from a smearing of 0.1 eV to none. PBEsol, RPBE and optB86b-vdW gave single points on the coarse mesh, with spin only where r²SCAN has moments and with those structures stretched to each one's own lattice, and take r²SCAN's correction for the mesh.", "search": "The potential found 10 forms and tried 43 paths between them. r²SCAN then made 13 relaxations, screened the saddles that could matter by single points, and made 7 climbing-image elastic bands, from bent starts. No saddle's vibrations were calculated. The search allows one vacancy, within 4.8 Å of the guest, and at most one host atom on a wrong site, so it leaves out clusters of vacancies. This is diffusion through the perfect lattice, while in a real film grain boundaries are often much faster.", "definitions": "The migration barrier is the highest saddle of the lowest path found on which the guest can travel without end, over the defect's lowest form. The pair has to travel as a whole, so the vacancy must also get round the guest, or leave it and come back. A binding energy is positive where the two attract. The activation energies are the highest saddle over the lone guest on its site, with and without the cost of making the vacancy, and hold at low temperature while few guests are paired. But where a vacancy costs less than the binding energy, most guests on these sites are paired in equilibrium, so the one with equilibrium vacancies counts from the pair, and equals the migration barrier. Clusters aren't allowed for. A guest that prefers another sort of site has to pay that difference too. A removed host atom goes to a reservoir at either of two limits. Each is where the host meets that pure element (body-centred cubic V; N₂ gas) or, if that comes first, where the other element's vacancies cost nothing. Each method has its own limits, which are named as in r²SCAN. These are outer bounds, which ignore antisites, the host's other compounds and any that the guest would form. A relaxation volume is by how much the defect would swell the crystal at a fixed shape (which the bulk modulus also assumes), and directions are on the conventional cell's three axes.", "known_errors": "Against measurements, the main method's activation energies with equilibrium vacancies, taken at a pure element's chemical potential or midway between the two and not at these records' narrower limits, were 51% off on average (2.25 eV, and at worst 101% too high, for Mo in MoSi₂) for 10 cases in TiC, ZrC, NbC, NiAl, MoSi₂, TiSi₂, CoSi₂ and TiN, and 9 were too high. That misses our mark for the values. The other functionals erred alike. The cell's size and the search's limits explain a part. The rest, which wasn't tested, is probably that real samples are off stoichiometry, and diffuse by clusters of defects or along boundaries. So diffusion in a real film may be many decades faster. The barrier wasn't checked apart from the other terms. In tests, a final mesh 1.6 times as dense moved 9 barriers by 0.01 eV on average (0.4% of their size, and 0.03 eV at most), and 21 vacancies' formation energies by 0.03 eV on average (1.4% of their size, and 0.13 eV at most). Cells of twice the size moved 14 barriers by 0.09 eV on average (3.0% of their size, and 0.39 eV at most), and 12 vacancies' formation energies by 0.07 eV on average (2.3% of their size, and 0.29 eV at most). VASP in our DFT code's place moved 7 barriers by 0.01 eV on average (0.3% of their size, and 0.02 eV at most), and 4 vacancies' formation energies by 0.01 eV on average (0.3% of their size, and 0.02 eV at most). The search can miss a lower path or form. Of 53 routes that a test searched again, twice as hard and with other potentials, 4 ended with a saddle or a resting form over 0.1 eV lower, and 2 with one that much higher, by up to 23% of the barrier. Binding energies are less sure in proportion. The denser mesh moved 7 of them by 0.03 eV on average (9% of their size, and 0.06 eV at most), and the larger cells moved 10 by 0.04 eV (10%, and 0.14 eV at most).", "doubts": ["Some of these results are doubtful; see the notes after them."], "host": {"name": "hexagonal VN", "structure": "WC type", "space_group": "P-6m2 (187)", "r²SCAN lattice constants, Å": [2.728, 2.728, 2.633], "r²SCAN bulk modulus, GPa": 359, "supercell": "128 sites, at least 10.53 Å from their images", "formation energy, eV per atom": {"r²SCAN": -1.35, "PBEsol": -1.38, "RPBE": -0.97, "optB86b-vdW": -1.37}, "r²SCAN mean Bader charges, e": {"V": 1.49, "N": -1.49}, "r²SCAN chemical potentials, in eV from the pure elements'": {"V-rich": {"V": 0.0, "N": -2.71}, "N-rich": {"V": -2.71, "N": 0.0}}}, "values": {"migration barrier, eV": {"r²SCAN": 2.82, "PBEsol": 3.06, "RPBE": 2.81, "optB86b-vdW": 2.88}, "vacancy's formation energy, eV": {"against pure V": {"r²SCAN": 4.66, "PBEsol": 4.79, "RPBE": 4.03, "optB86b-vdW": 4.69}, "V-rich": {"r²SCAN": 4.66, "PBEsol": 4.79, "RPBE": 4.03, "optB86b-vdW": 4.69}, "N-rich": {"r²SCAN": 1.95, "PBEsol": 2.03, "RPBE": 2.08, "optB86b-vdW": 1.96}}, "activation energy with equilibrium vacancies, eV": {"V-rich": {"r²SCAN": 6.3, "PBEsol": 6.69, "RPBE": 5.66, "optB86b-vdW": 6.47}, "N-rich": {"r²SCAN": 3.59, "PBEsol": 3.93, "RPBE": 3.71, "optB86b-vdW": 3.73}}, "binding energy of the lowest pair, eV": {"r²SCAN": 1.17, "PBEsol": 1.17, "RPBE": 1.18, "optB86b-vdW": 1.1}, "activation energy at a fixed concentration of vacancies, eV": {"r²SCAN": 1.65, "PBEsol": 1.9, "RPBE": 1.63, "optB86b-vdW": 1.78}, "r²SCAN binding energy of a pair 4.72 Å apart, partly with the quicker settings, eV": 0.08, "the path's highest hop that moves the guest": {"in which": "the guest moves 1.16 Å", "its top over the lowest pair, eV": {"r²SCAN": 0.44, "PBEsol": 0.46, "RPBE": 0.48, "optB86b-vdW": 0.4}}, "directions": "That barrier is for travel within the (0 0 1) plane or any equivalent. A vacancy that goes further than 4.8 Å from the guest wasn't tried, and might open more directions at that barrier.", "migration barrier in all three dimensions (an upper bound), eV": {"r²SCAN": 3.07, "PBEsol": 3.15, "RPBE": 2.81, "optB86b-vdW": 3.03}, "agreement": "r²SCAN, PBEsol, RPBE and optB86b-vdW put the migration barrier from 2.81 to 3.06 eV, a spread of 9% of r²SCAN's value."}, "rates": {"about": "Each is log₁₀ of a rate in s⁻¹, as ν exp(−E/kT) with that functional's energy. ν is 5.9 THz, the frequency in a sine-shaped well of the limiting hop's r²SCAN height, length and mass. That leaves out the entropy and the number of equivalent hops, which can add two or more decades, and an error of 0.1 eV is 0.75 decades at 400 °C.", "one pair's passages over the highest saddle": {"100 °C": {"r²SCAN": -25.3, "PBEsol": -28.6, "RPBE": -25.2, "optB86b-vdW": -26.1}, "400 °C": {"r²SCAN": -8.3, "PBEsol": -10.2, "RPBE": -8.3, "optB86b-vdW": -8.8}, "800 °C": {"r²SCAN": -0.5, "PBEsol": -1.6, "RPBE": -0.4, "optB86b-vdW": -0.8}}}, "the lowest form, in r²SCAN": {"form": "The guest is on a site of V, 0.37 Å from its centre. Empty site: V (2.3 Å from the guest).", "guest's nearest atoms' distances, Å": {"N": [2.21, 2.21, 2.21, 2.44, 2.44, 2.44], "V": [2.82, 2.82, 2.82, 2.82, 2.82, 2.82]}, "guest's Bader charge, e": 0.62, "guest's Bader volume, Å³": 11.7, "guest's moment, μB": 0.1, "relaxation volume, Å³": 10.3, "atoms around the guest (x y z from it, Å)": "N 0.00 1.96 1.01; N -1.70 -0.98 1.01; N 1.70 -0.98 1.01; N 0.00 1.68 -1.76; N -1.46 -0.84 -1.76; N 1.46 -0.84 -1.76; V -1.36 2.45 -0.37; V -2.80 -0.05 -0.37; V -1.44 -2.40 -0.37; V 1.36 2.45 -0.37; V 1.44 -2.40 -0.37; V 2.80 -0.05 -0.37; V 0.00 0.00 -2.97; N -2.71 1.57 0.94; N 0.00 -3.14 0.94; N 2.72 1.57 0.94"}, "the highest saddle, in r²SCAN": {"on a hop in which": "an atom of V moves 2.65 Å", "that atom's nearest atoms' distances, Å": {"N": [1.86, 1.86, 2.15, 2.15, 2.38, 2.38], "V": [2.23]}, "guest's nearest atoms' distances, Å": {"N": [2.2, 2.2, 2.26, 2.26, 2.37, 2.37], "V": [2.66, 2.67, 2.67, 2.68]}, "guest's Bader charge, e": 0.6, "guest's Bader volume, Å³": 10.9, "guest's moment, μB": 0.07, "relaxation volume, Å³": 12.1, "atoms around the guest (x y z from it, Å)": "N 1.22 -1.00 1.54; N 1.22 -1.00 -1.54; N -0.26 1.72 1.44; N -0.26 1.72 -1.45; N -1.67 -0.89 1.42; N -1.67 -0.89 -1.42; V 1.11 2.41 0.00; V -0.24 -0.06 2.66; V -0.24 -0.06 -2.66; V 1.17 -2.42 0.00; V -1.61 2.38 0.00; V -1.62 -2.43 0.00; V -2.94 -0.07 0.00; N 2.39 1.56 1.38; N 2.39 1.56 -1.38; V 3.36 0.79 0.00; N -0.23 -3.21 1.30; N -0.23 -3.21 -1.30"}, "path": {"about": "Energies here are r²SCAN's with the quicker settings, over form A, which is the lowest with the final ones. These hops can be repeated without end, and each round advances the guest by 2.36 Å along [1 2 0] on average.", "forms": {"A": {"energy, eV": 0.0, "form": "The guest is on a site of V, 0.37 Å from its centre. Empty site: V (2.3 Å from the guest)."}, "B": {"energy, eV": 0.09, "form": "The guest lies off the sites, 1.43 Å from the nearest. Empty sites: V (1.4 Å from the guest), V (1.4 Å from the guest)."}, "C": {"energy, eV": 0.29, "form": "The guest is on a site of V, 0.27 Å from its centre. Empty site: V (2.5 Å from the guest)."}, "D": {"energy, eV": 1.19, "form": "The guest is on a site of V, 0.01 Å from its centre. Empty site: V (4.7 Å from the guest)."}}, "hops": [{"from": "B", "to": "C", "in which": "the guest moves 1.16 Å", "top, eV": 0.42}, {"from": "C", "to": "D", "in which": "an atom of V moves 2.65 Å", "top, eV": 2.85}, {"from": "D", "to": "C", "in which": "an atom of V moves 2.65 Å", "top, eV": 2.85}, {"from": "C", "to": "C", "in which": "an atom of V moves 2.69 Å", "top, eV": 2.05}, {"from": "C", "to": "B", "in which": "the guest moves 1.16 Å", "top, eV": 0.42}]}, "notes_on_the_results": {"doubts": ["The final run for the lowest pair fell 0.20 eV into another electronic or magnetic state, and the atoms weren't relaxed again.", "The final run for the highest saddle fell 0.20 eV into another electronic or magnetic state, and the atoms weren't relaxed again.", "The final run for another saddle fell 0.17 eV into another electronic or magnetic state, and the atoms weren't relaxed again.", "The final run for the lone guest fell 0.18 eV into another electronic or magnetic state, and the atoms weren't relaxed again."]}, "run_times": ["r²SCAN relaxation of the perfect supercell, in our DFT code (128 atoms): 50 s on 16 vCPUs (AMD EPYC).", "r²SCAN single points at the full cutoff, on the fine mesh with a search for lower electronic states, and on the coarse mesh, in our DFT code, 2 runs (127 to 128 atoms): 379 to 614 s each on 32 vCPUs (AMD EPYC).", "single points in PBEsol, RPBE, optB86b-vdW, in our DFT code, 2 runs (127 to 128 atoms): 97 to 128 s each on 8 vCPUs (AMD EPYC).", "relaxations of a reference crystal or molecule in each functional, in our DFT code, 8 runs (1 to 2 atoms): 7 to 26 s each on 8 vCPUs (AMD EPYC).", "a search for forms and paths with the learned potential PET-OMat-S 1.0, which only proposes structures (127 atoms): 404 s on 8 vCPUs (Intel Xeon).", "a stretch of the search for the lowest path, which is many r²SCAN relaxations and elastic bands, in our DFT code (127 atoms): 131 s on one H100.", "r²SCAN single points at the full cutoff, on the fine mesh with a search for lower electronic states, and on the coarse mesh, in our DFT code, 7 runs (127 to 128 atoms): 62 to 114 s each on one H100.", "single points in PBEsol, RPBE, optB86b-vdW, in our DFT code, 2 runs (127 to 128 atoms): 32 to 229 s each on one H100.", "a search for single sites' forms with the learned potential PET-OMat-S 1.0, which only proposes structures, 2 runs (127 to 128 atoms): 67 to 734 s each on 4 vCPUs (AMD EPYC).", "r²SCAN relaxations of one site, in our DFT code, 2 runs (127 to 128 atoms): 66 to 94 s each on 8 vCPUs (AMD EPYC, AMD EPYC 9755)."]}